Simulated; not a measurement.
{"formula": "KEuGeS4", "space_group": "P2_1", "property": "relaxed structure and ground state", "method": {"name": "BEEF-vdW", "program": "VASP 6.6.1", "in_general": "The crystal is relaxed with density functional theory in VASP, a plane-wave PAW code, using BEEF-vdW, a nonlocal van der Waals functional that was trained on molecules, solids and surfaces, with spin. DFT starts from a learned potential's guess (PET-MAD or PET-OMat) where that lies near the starting structure, and from the starting structure too where the guess goes far. A few collinear magnetic orders are tried wherever a moment survives, and the relaxation keeps the starting symmetry unless such an order lowers it. All this is at 0 K, for perfectly ordered crystals, without zero-point energy, spin–orbit coupling or a Hubbard U. VASP gives the energies, forces and stresses, and our own optimiser moves the atoms and the cell, with the stress corrected for the finite cutoff.", "caveats": ["The ground state's runs didn't search the filling of the open d or f shell, so a state of lower energy, perhaps with a gap, may have been missed."]}, "notes": ["Eu's 4f electrons are in the valence. Functionals often place such levels poorly, and we haven't tested BEEF-vdW on them."], "caution": "Some of these results are doubtful; see the notes after them.", "structure": {"cell": {"a": 6.825, "b": 6.76, "c": 8.817, "beta": 107.48}, "sites": [["K", "2a", 0.2315, 0, 0.4356], ["Eu", "2a", 0.2678, 0.972, 0.9436], ["Ge", "2a", 0.2754, 0.5161, 0.1816], ["S", "2a", 0.0753, 0.5702, 0.9329], ["S", "2a", 0.0805, 0.5201, 0.3414], ["S", "2a", 0.4817, 0.2514, 0.7711], ["S", "2a", 0.4744, 0.2466, 0.2105]], "relaxed_in": "BEEF-vdW", "starting_structure": "a measured one from the Crystallography Open Database", "before_relaxation": {"space_group": "P2_1", "cell": {"a": 6.51, "b": 6.649, "c": 8.603, "beta": 107.8}, "sites": [["K", "2a", 0.2329, 0, 0.4361], ["Eu", "2a", 0.2698, 0.9822, 0.9475], ["Ge", "2a", 0.2792, 0.5165, 0.1792], ["S", "2a", 0.0729, 0.5746, 0.927], ["S", "2a", 0.0792, 0.5187, 0.3411], ["S", "2a", 0.4741, 0.2554, 0.7753], ["S", "2a", 0.4843, 0.2459, 0.2084]]}}, "values": {"volume_Å3_per_atom": 27.71, "density_g_per_cm3": 3.36, "formation_energy_eV_per_atom": -1.142, "band_gap_eV": 0.0, "magnetic_order": "ferromagnetic", "net_spin_moment_μB_per_formula_unit": 6.0, "largest_atomic_spin_moment_μB": 6.49}, "measured": ["Measured at 167 K: a = 6.510 Å, b = 6.649 Å, c = 8.603 Å and β = 107.80° (Evenson and Dorhout, Inorganic Chemistry, 2001; COD 4319635). The relaxed volume is 9.4% larger. In the measured cell, the relaxed fractional coordinates put every atom within 0.08 Å of its measured place."], "notes_on_the_results": {"notes": ["Relaxed KEuGeS₄: space group P2_1, 14 atoms in the primitive cell, 27.71 Å³ per atom, 3.36 g/cm³", "Neighbours: K has 8 S at 3.31 to 3.69 Å. Eu has 7 S at 2.91 to 3.06 Å. Ge has 4 S (1 at 2.21 and 3 at 2.24 Å) [GeS₄ tetrahedron, angles 100 to 115°]. S1 has 1 Ge at 2.24 Å, 2 Eu at 2.94 and 3.01 Å and 1 K at 3.33 Å. S2 has 1 Ge at 2.21 Å, 1 Eu at 2.91 Å and 3 K (1 at 3.31, 1 at 3.43 and 1 at 3.69 Å). S3 and S4 have 1 Ge at 2.24 Å, 2 Eu at 2.95 to 3.06 Å and 2 K at 3.38 to 3.60 Å. The shortest Eu–Ge distance is 3.55 Å and K–Ge 3.99 Å.", "Formation energy: −1.142 eV per atom, from bcc K (space group Im-3m), distorted bcc Eu (space group Cmme, antiferromagnetic in BEEF-vdW), Ge (space group Fd-3m) and orthorhombic S₈ (space group Fddd).", "Magnetism: undecided, since the lowest states are too close to rank with confidence. One has opposed spins and no net moment, and the results here are for another, which is ferromagnetic, with a net moment of 6.00 μB per formula unit (μ₀M = 0.361 T). The moments within atomic spheres, whose radii are about 0.4 of each atom's shortest bond and so grow with it, are Eu 6.49, S1 −0.09, S2 −0.06, S3 −0.11, S4 −0.11 μB.", "This is the lowest state found from 11 collinear starts. On the structure relaxed from parallel spins, rougher runs with fewer k-points give the states these energies in meV per Eu, by the share of Eu–Eu pairs that are opposed: parallel, 0; none at 4.53 Å, none at 5.29 Å and all at 8.29 Å, +2.3; 1/4 at 4.53 Å, 1/4 at 5.29 Å and 3/4 at 8.29 Å, +14.8; half at 4.53 Å, half at 5.29 Å and half at 8.29 Å, +15.4; all at 4.53 Å, none at 5.29 Å and all at 8.29 Å, +16.2. With the full k-points, and relaxed only where that promised a gain, the best other state lies 2.4 meV per Eu higher. The list leaves out further states, from +15.8 up.", "Band gap (BEEF-vdW): none, so it is a metal. The density of states at the Fermi level, averaged over about 0.1 eV, is 0.76 per eV per atom. Its spin polarisation is 97%, in favour of the majority spin. It is a half-metal: the minority spin has a gap of 2.75 eV, with the Fermi level 0.06 eV above the gap's lower edge."]}, "run_times": {"this_calculation": ["VASP, BEEF-vdW single point, 10 runs (14 atoms, spin-polarised): from 4.3 min (18 k-points, light settings) to 14 min (96 k-points, light settings) on 16 vCPUs, summing to 75 min.", "VASP, BEEF-vdW single point, 10 runs (spin-polarised): from 4.8 min (28 atoms, 36 k-points, light settings) to 1.9 h (56 atoms, 24 k-points, light settings) on 32 vCPUs, summing to 3.7 h.", "The learned potential PET-OMat, finite-difference Hessian to precondition DFT's relaxation (14 atoms): 8 s on 4 vCPUs (AMD EPYC).", "VASP, BEEF-vdW relaxation (14 atoms, 60 k-points, spin-polarised, 4 steps): 34 min on 16 vCPUs (AMD EPYC).", "VASP, BEEF-vdW single point with band energies (14 atoms, 120 k-points, bands at 143 k-points, spin-polarised): 29 min on 16 vCPUs (AMD EPYC).", "Together these used 154 vCPU-hours."]}}